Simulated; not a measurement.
{"formula": "Ba2RhZnN", "space_group": "P2_1/m", "property": "orbital make-up of the electronic states", "method": {"name": "r²SCAN+rVV10, with Löwdin's projections of the states", "program": "our DFT code", "known_error": "In our tests on 61 crystals, our DFT code and VASP agreed within 0.05 eV on a centre and 1 point on a share nine times in ten, but another choice of orbitals often changes a share by 10 to 60% of itself, and typically moves a centre by 0.1 eV, or by 0.3 for an early metal's d and 0.7 for a metal's p."}, "notes": ["Our DFT code projects the states on free atoms' orbitals, made orthogonal by Löwdin's method, and our own script averages over energy, so counts and shares are approximate.", "A shell's centre is the mean energy of the middle 80% of its filled states, over all its element's atoms, and its marks are the means around their 10% and 90% points. Its count includes its share of the bonds, so a formally empty shell has one too.", "What a shell has below the lowest energy that is counted, as in the 2s bands of N, O and F, is left out, so its count can be short.", "In our tests against measurement (in arXiv:1505.05245 and arXiv:2007.11150), r²SCAN put the d states of Zn and Cd 1.6 to 3.2 eV too high.", "Energies are from the Fermi level, and states are counted down to −12 eV, or −17 for Ba 5p and Zn 3d. A shell may have gaps between its marks, so its centre is a mean and needn't be a level. Weight in a distant band can pull a mark far out, and the centre too.", "Densities of states are of both spins, and are converged to about 5%, except beside narrow peaks and in dips. Those at the Fermi level are averaged over about 0.1 eV, so beside a steep edge they take in its tail.", "The rest of the states lies in shells that aren't named, such as most elements' outer s, or in no orbital, as between the atoms. Most metals' empty p shells aren't projected on, so their neighbours' counts and shares take in part of that weight.", "The empty d shell of Ba is projected on for the shares, and not for the counts.", "The d shell of Ba is wide enough to take in part of the neighbours' states, so its weight at the Fermi level can be too high.", "These states are calculated without spin–orbit coupling, which would split Ba 5p."], "values": {"filled_shells": {"Ba 5p": {"electrons_per_atom": 6.0, "centre_eV": -13.37, "lower_mark_eV": -14.2, "upper_mark_eV": -12.6}, "Rh 4d": {"electrons_per_atom": 8.5, "centre_eV": -2.25, "lower_mark_eV": -4.0, "upper_mark_eV": -0.7}, "Zn 3d": {"electrons_per_atom": 10.0, "centre_eV": -7.11, "lower_mark_eV": -7.2, "upper_mark_eV": -7.1}, "N 2p": {"electrons_per_atom": 4.4, "centre_eV": -2.67, "lower_mark_eV": -3.9, "upper_mark_eV": -0.5}}, "states_at_the_fermi_level_per_eV_per_atom": 0.21, "mean_states_per_eV_per_atom_in_ranges_from_the_fermi_level": {"−1.5 to 0 eV": 0.73, "−0.3 to 0 eV": 0.31, "0 to 0.3 eV": 0.29, "0 to 1.5 eV": 0.55}, "shares_at_the_fermi_level_percent": {"Ba 5d": 31, "Rh 4d": 29, "N 2p": 20, "Zn 3d": 1, "the rest": 19}, "states_at_the_fermi_level_per_eV_per_atom_of_its_element": {"Ba 5d": 0.16, "Rh 4d": 0.3, "Zn 3d": 0.008, "N 2p": 0.21}}, "structure": {"cell": {"a": 7.012, "b": 4.209, "c": 9.41, "beta": 111.88}, "sites": [["Ba", "2e", 0.2099, 0.25, 0.3776], ["Ba", "2e", 0.2167, 0.25, 0.97], ["Rh", "2e", 0.51, 0.25, 0.7467], ["Zn", "2e", 0.6767, 0.25, 0.3002], ["N", "2e", 0.8037, 0.25, 0.8283]], "relaxed_in": "r²SCAN+rVV10", "starting_structure": "a calculated one from the Alexandria database"}, "ground_state": {"method": "r²SCAN+rVV10", "program": "our DFT code", "energy_above_hull_meV_per_atom": 92, "magnetic_order": "none"}, "notes_on_the_results": {"notes": ["Within 1.5 eV of the Fermi level the density of states, per eV and atom and averaged over about 0.1 eV, is highest (1.19) at −0.55 eV. It stays above half of that from −1.03 to −0.33 eV. Within 1.5 eV of the Fermi level it is lowest (0.20) at +0.05 eV."]}, "run_times": {"this_property": ["Our DFT code, r²SCAN+rVV10 single point with density of states, 2 runs (10 atoms, 216 k-points, 1,280-point k-mesh for the density of states): 65 to 94 s each on 16 vCPUs (Intel Xeon).", "Of these, the runs added for the analysis of the shells (methods run: r²SCAN+rVV10) used 25 vCPU-minutes.", "Of these, the runs added for the analysis of the Fermi level (methods run: r²SCAN+rVV10) used 17 vCPU-minutes.", "A calculation may also rest on runs that weren't added for it."]}}